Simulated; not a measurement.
{"formula": "Tl2NiPu3O12", "space_group": "P-1", "property": "electric field gradients and quadrupole couplings", "method": {"name": "r²SCAN+U (U = 2.4 eV on Ni and 1 eV on Pu)", "program": "our DFT code", "known_error": "In our tests on 74 crystals, none a known magnet or with a U, 83 quadrupole couplings lay typically 10% from the measured ones, but small ones can be far off, and in four salts with nearly degenerate d orbitals Fe's Mössbauer splittings were mostly 1.6 to 3 times too large."}, "notes": ["The gradients are for atoms at rest. Vzz is the tensor's principal value of largest size. A coupling is the size of eQVzz/h, for the isotope's tabulated quadrupole moment Q (Stone, IAEA, INDC(NDS)-0833, 2021). A site's number counts its element's sites in the structure's order.", "Spin–orbit coupling is left out, which can move the gradients at and beside Tl and Pu. In our tests it moved some heavy elements' by next to nothing, and Bi's in Bi₂Se₃ by over half.", "The gradient at Ni is less sure than the known error says. In our repeats of gradients over 0.3 × 10²¹ V/m² that passed our other checks, our DFT code's and VASP's sizes differed by over a quarter at 17 of 48 sites of Ni and 12 of 44 of Ir, against 4% of all others.", "We haven't compared a gradient at Tl with measurement, so the known error doesn't cover it.", "The gradients are those of the magnetic state, whose order, uneven filling of the orbitals or slight distortion can give a site a gradient or an asymmetry that the structure's symmetry forbids. Where it makes a site's atoms differ, the largest is given. An NQR line leaves out the hyperfine field of that order, which would split it.", "The remaining notes are on the crystal's structure and ground state.", "In our tests on oxides, the gap in r²SCAN with a U missed measured ones by 0.5 eV on average, and was about as often too wide as too narrow.", "With spin–orbit coupling a gap in r²SCAN+U is usually too narrow, so it needn't be nearer the real one than the gap without.", "r²SCAN+U can choose the wrong magnetic order, or give one to a crystal that really has none.", "With a U, an order of the d orbitals can distort a crystal far more than it really does."], "caution": "Some of these results are doubtful; see the notes after them.", "values": {"sites": {"Tl": {"Vzz_1e21_V_per_m2": -8.72, "asymmetry": 0.46}, "Ni": {"Vzz_1e21_V_per_m2": -1.49, "asymmetry": 0.13, "isotope": "61Ni", "quadrupole_coupling_size_MHz": 5.86, "highest_NQR_line_MHz": 2.94}, "Pu1": {"Vzz_1e21_V_per_m2": null}, "Pu2": {"Vzz_1e21_V_per_m2": null}, "Pu3": {"Vzz_1e21_V_per_m2": null}, "O1": {"Vzz_1e21_V_per_m2": 5.68, "asymmetry": 0.45, "Vzz_axis": "towards a neighbouring Pu", "isotope": "17O", "quadrupole_coupling_size_MHz": 3.51, "highest_NQR_line_MHz": 1.02}, "O2": {"Vzz_1e21_V_per_m2": 6.73, "asymmetry": 0.51, "Vzz_axis": "towards a neighbouring Pu", "isotope": "17O", "quadrupole_coupling_size_MHz": 4.16, "highest_NQR_line_MHz": 1.19}, "O3": {"Vzz_1e21_V_per_m2": 6.74, "asymmetry": 0.49, "Vzz_axis": "towards a neighbouring Pu", "isotope": "17O", "quadrupole_coupling_size_MHz": 4.17, "highest_NQR_line_MHz": 1.2}, "O4": {"Vzz_1e21_V_per_m2": 5.82, "asymmetry": 0.72, "Vzz_axis": "towards a neighbouring Pu", "isotope": "17O", "quadrupole_coupling_size_MHz": 3.6, "highest_NQR_line_MHz": 0.999}, "O5": {"Vzz_1e21_V_per_m2": 6.01, "asymmetry": 0.45, "Vzz_axis": "towards a neighbouring Pu", "isotope": "17O", "quadrupole_coupling_size_MHz": 3.72, "highest_NQR_line_MHz": 1.08}, "O6": {"Vzz_1e21_V_per_m2": -4.55, "asymmetry": 0.76, "Vzz_axis": "at 77° to its shortest bond (to Pu)", "isotope": "17O", "quadrupole_coupling_size_MHz": 2.82, "highest_NQR_line_MHz": 0.776}}}, "structure": {"cell": {"a": 7.262, "b": 7.299, "c": 7.357, "alpha": 65.48, "beta": 64.8, "gamma": 65.01}, "sites": [["Tl", "2i", 0.3463, 0.3071, 0.4942], ["Ni", "1a", 0, 0, 0], ["Pu", "1b", 0, 0, 0.5], ["Pu", "1c", 0, 0.5, 0], ["Pu", "1d", 0.5, 0, 0], ["O", "2i", 0.0483, 0.7016, 0.6608], ["O", "2i", 0.0537, 0.6868, 0.0663], ["O", "2i", 0.063, 0.0541, 0.6928], ["O", "2i", 0.2985, 0.3496, 0.9194], ["O", "2i", 0.3152, 0.9407, 0.9384], ["O", "2i", 0.3382, 0.9329, 0.3237]], "relaxed_in": "r²SCAN+U (U = 2.4 eV on Ni and 1 eV on Pu)", "starting_structure": "a calculated one from the Alexandria database"}, "ground_state": {"method": "r²SCAN+U", "program": "our DFT code", "energy_above_hull_meV_per_atom": 212, "magnetic_order": "ferromagnetic"}, "notes_on_the_results": {"notes": ["In 10²¹ V/m², Vzz comes out as −49.1 (asymmetry 0.96) at Pu1, −59.7 (asymmetry 0.97) at Pu2 and +74.4 (asymmetry 0.73) at Pu3. That isn't given as a value, since the f shell may be partly filled, and this calculation can't be relied on for which of its orbitals are filled.", "By Löwdin's projections, O2's p orbital along the axis of Vzz holds 1.44 electrons, and the two across it 1.59 each on average; O3's p orbital along the axis of Vzz holds 1.45 electrons, and the two across it 1.61 each on average; O5's p orbital along the axis of Vzz holds 1.45 electrons, and the two across it 1.58 each on average. These counts move charge from anions to cations, so they compare only between sites with like neighbours, and to about 0.03 electron. In our tests an imbalance of under 0.2 electron followed the gradient poorly.", "Where the asymmetry is near 1, Vzz's sign and axis say little.", "The remaining notes are on the crystal's structure and ground state.", "The crystal's relaxation began in space group R-3m with 18 atoms in the primitive cell, and didn't keep that symmetry.", "The ground state's moments on plutonium are the spins alone, without the orbital moments that spin–orbit coupling brings. The real moments on plutonium, and their order, may be quite different, or they may vanish.", "The electrons with a U may settle in several states, and this is the lowest that a search found in this cell."]}, "run_times": {"this_property": ["Our DFT code, r²SCAN+U single point with electric field gradients (18 atoms, 144 k-points, spin-polarised): 47 s on 16 vCPUs (AMD EPYC).", "Our DFT code, r²SCAN+U single point (18 atoms, 144 k-points, spin-polarised): 43 s on 16 vCPUs (AMD EPYC).", "Together these used 24 vCPU-minutes."]}}